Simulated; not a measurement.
{"formula": "SrGe2VO7", "space_group": "C2", "property": "electric field gradients and quadrupole couplings", "method": {"name": "r²SCAN+U (U = 1 eV on V)", "program": "dft", "known_error": "In our tests on 74 crystals, none a known magnet or with a U, 83 quadrupole couplings lay typically 10% from the measured ones, but small ones can be far off, and in four salts with nearly degenerate d orbitals Fe's Mössbauer splittings were mostly 1.6 to 3 times too large."}, "notes": ["The gradients are for atoms at rest. Vzz is the tensor's principal value of largest size. A coupling is the size of eQVzz/h, for the isotope's tabulated quadrupole moment Q (Stone, IAEA, INDC(NDS)-0833, 2021). A site's number counts its element's sites in the structure's order.", "The gradients are those of the magnetic state, whose order, uneven filling of the orbitals or slight distortion can give a site a gradient or an asymmetry that the structure's symmetry forbids. Where it makes a site's atoms differ, the largest is given. An NQR line leaves out the hyperfine field of that order, which would split it.", "The remaining notes are on the crystal's structure and ground state.", "r²SCAN+U can choose the wrong magnetic order, or give one to a crystal that really has none.", "A U can give moments to a compound with one d electron that really has none, as it does the metal SrVO₃, and VO₂, whose ions really pair."], "caution": "The crystal's structure or ground state is in some doubt; see the notes after the results.", "structure": {"cell": {"a": 6.956, "b": 8.47, "c": 4.741, "beta": 97.71}, "sites": [["Sr", "2a", 0, 0, 0], ["Ge", "4c", 0.2227, 0.2634, 0.4343], ["V", "2a", 0, 0.5861, 0], ["O", "2b", 0, 0.1712, 0.5], ["O", "4c", 0.1229, 0.7694, 0.2512], ["O", "4c", 0.1724, 0.4335, 0.2325], ["O", "4c", 0.195, 0.6127, 0.7823]], "relaxed_in": "r²SCAN+U (U = 1 eV on V)", "starting_structure": "a calculated one from the Alexandria database"}, "values": {"sites": {"Sr": {"Vzz_1e21_V_per_m2": -9.4, "asymmetry": 0.71, "isotope": "87Sr", "quadrupole_coupling_size_MHz": 69.3, "highest_NQR_line_MHz": 11.1}, "Ge": {"Vzz_1e21_V_per_m2": -9.63, "asymmetry": 0.4, "isotope": "73Ge", "quadrupole_coupling_size_MHz": 45.6, "highest_NQR_line_MHz": 7.51}, "V": {"Vzz_1e21_V_per_m2": 1.44, "asymmetry": 0.46, "Vzz_axis": "at 41° to its shortest bond (to O)", "isotope": "51V", "quadrupole_coupling_size_MHz": 1.8, "highest_NQR_line_MHz": 0.378}, "O1": {"Vzz_1e21_V_per_m2": 9.81, "asymmetry": 0.59, "isotope": "17O", "quadrupole_coupling_size_MHz": 6.07, "highest_NQR_line_MHz": 1.72}, "O2": {"Vzz_1e21_V_per_m2": 11.2, "asymmetry": 0.39, "isotope": "17O", "quadrupole_coupling_size_MHz": 6.96, "highest_NQR_line_MHz": 2.03}, "O3": {"Vzz_1e21_V_per_m2": 11.8, "asymmetry": 0.29, "isotope": "17O", "quadrupole_coupling_size_MHz": 7.33, "highest_NQR_line_MHz": 2.16}, "O4": {"Vzz_1e21_V_per_m2": 7.78, "asymmetry": 0.29, "isotope": "17O", "quadrupole_coupling_size_MHz": 4.82, "highest_NQR_line_MHz": 1.42}}}, "ground_state": {"method": "r²SCAN+U", "program": "dft", "energy_above_hull_meV_per_atom": 76, "magnetic_order": "ferromagnetic"}, "notes_on_the_results": {"notes": ["By Löwdin's projections, V's d orbitals hold 3.07 electrons, and dxy + dx²−y² − (dxz + dyz)/2 − dz² is +0.24, with z along the axis of Vzz. These counts move charge from anions to cations, so they compare only between sites with like neighbours, and to about 0.03 electron. A positive imbalance makes Vzz more positive, but uneven p orbitals, which aren't counted, often outweigh it.", "The remaining notes are on the crystal's structure and ground state.", "The electrons with a U may settle in several states, and this is the lowest that a search found in this cell."]}, "run_times": {"this_property": ["r²SCAN+U single point with electric field gradients (11 atoms, 288 k-points, spin-polarised): 37 s on 16 vCPUs (AMD EPYC).", "r²SCAN+U single point (11 atoms, 288 k-points, spin-polarised): 33 s on 16 vCPUs (AMD EPYC).", "Together these used 19 vCPU-minutes."]}}